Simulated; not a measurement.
{"formula": "Ca2Ir2In3Ga", "space_group": "Cm", "property": "optical response and colour of a metal", "method": {"name": "r²SCAN", "program": "dft", "known_error": "In our tests on 21 metals, its reflectance near 633 nm missed the measured one by 4 percentage points in the median, but by 19 to 28 in copper, TiN and AuAl₂, and in an earlier test by 38 in VN."}, "notes": ["The spectrum is that of independent particles, without local fields or spin–orbit coupling. The free electrons' damping isn't calculated, but taken as 0.1 eV. The transitions between bands are smeared by 0.1 eV, and their lifetimes, which would smooth peaks and dips, are left out.", "A reflectance is a flat surface's at normal incidence, and the colour is that of its mirror reflection in daylight. They and ε are means over polarisations. The film is free-standing and has that mean ε, and the sunlight is AM1.5G. The sphere is far smaller than the wavelength, and a value for a range is a mean over photon energy. The dip is the lowest clear local minimum from 390 to 750 nm, and its place is only rough.", "The lowest plasmon is taken as the first energy at which ε₁ rises through zero with an ε₂ under 2, or under 5 if that zero is sharp. The strongest peak of energy loss can lie far higher. Over 8 eV ε₁ often grazes zero, so the plasmon can be many eV wide, and another zero could have counted. Its energy hasn't been tested against measurement."], "values": {"unscreened_plasma_energy_of_free_electrons_eV": 4.45, "least_unscreened_plasma_energy_over_polarisations_eV": 2.89, "polarisation_of_plasmon_and_onset": "in the direction in which the crystal conducts best", "lowest_plasmon_eV": 12.76, "interband_onset_eV": null, "reflectance_percent": {"450 nm": 47, "550 nm": 50, "633 nm": 52, "650 nm": 53}, "permittivity_at_633_nm": {"ε1": -2.8, "ε2": 16}, "dip_in_reflectance": {"wavelength_nm": 490, "reflectance_percent": 47}, "interband_ε2": {"0.5 eV": 46, "0.75 eV": 30, "1 eV": 27, "1.25 eV": 22, "1.5 eV": 17, "2 eV": 15, "3 eV": 13, "5 eV": 5.6}, "plasmonic_quality_−ε1/ε2_at_633_nm": 0.18, "colour_CIELAB": {"L*": 76, "a*": 2, "b*": 3, "C*": 4}, "sunlight_absorbed_by_an_opaque_piece_percent": 42, "daylight_through_a_10_nm_film_percent": 33, "width_of_hyperbolic_range_eV": 0.0, "absorption_of_a_small_sphere_in_water_um2_per_um3": {"400 to 700 nm": 19, "700 to 1350 nm": 6.3}, "mean_interband_ε2_from_800_to_2500_nm": 27}, "structure": {"cell": {"a": 10.512, "b": 4.213, "c": 7.792, "beta": 90.77}, "sites": [["Ca", "2a", 0, 0, 0], ["Ca", "2a", 0.1322, 0, 0.5246], ["Ir", "2a", 0.2765, 0, 0.9885], ["Ir", "2a", 0.8431, 0, 0.5125], ["In", "2a", 0.4135, 0, 0.3022], ["In", "2a", 0.4241, 0, 0.7039], ["In", "2a", 0.708, 0, 0.2029], ["Ga", "2a", 0.7273, 0, 0.8094]], "relaxed_in": "r²SCAN", "starting_structure": "a calculated one from the Open Quantum Materials Database"}, "ground_state": {"method": "r²SCAN", "program": "dft", "energy_above_hull_meV_per_atom": 28, "magnetic_order": "none"}, "notes_on_the_results": {"notes": ["The free electrons' plasma energy is 4.45 eV (5.1 along b, 5.0 along c and 2.9 along a). The plasmon is given for light polarised in the direction in which the crystal conducts best. That polarisation's ε₁ first rises through zero at 1.59 eV, but with an ε₂ of 19 that is too damped to count as a plasmon. The lowest zero that is sharp, or has little loss, is the plasmon at 12.76 eV.", "For light polarised in the direction in which the crystal conducts best, the ε₂ of the transitions between bands is already over 1 at 0.3 eV, the lowest energy that is looked at, so no onset is given. A clear window, in which it stays under 1 just above the plasmon, is looked for only where the plasmon lies under 5 eV.", "At 633 nm, by axis, ε is −8.3 + 22i along b, −3.2 + 12i at 5° from c and 3.2 + 12i nearly perpendicular to the bc plane. Depending on the polarisation, the reflectance runs from 42 to 63%, a contrast of 22 points by the unrounded values.", "The absorption of a small sphere of it in water has no strong, clear peak between 0.5 and 5 eV, but rises to 81 μm² per μm³ by 5 eV. The sphere's plasmon needs ε₁ near −3.5 and a small ε₂.", "From 1.45 eV to 3.61 eV, ε₁ is negative for one polarisation and positive for another, and that is the widest of several such stretches. But to count as hyperbolic it has to be larger in size than ε₂ in both, and no such range is 0.05 eV wide. Within that stretch it comes nearest at 2.23 eV, where ε is −6.1 + 13i along b and 5.7 + 12i along a."]}, "run_times": {"this_property": ["r²SCAN single point with independent-particle optics (8 atoms, 320 k-points, 80-point k-mesh for the optics, 125 bands, k·p interpolation between the k-points): 1.9 min on 4 vCPUs (AMD EPYC)."]}}